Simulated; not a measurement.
{"formula": "BeCl2", "space_group": "I4_1/acd", "property": "Bader charges", "method": {"name": "r²SCAN, with Bader's analysis of the density", "program": "our DFT code", "known_error": "In our tests on over 100 crystals, our DFT code's and VASP's mean charges of an element differed by 0.01 e in the median, and by about 0.3 e at most, in perchlorates, where our DFT code's match a calculation with all the electrons."}, "notes": ["A Bader charge is not an oxidation state: in a salt it's usually smaller, and in an alloy it also counts how the atoms share the space.", "Our own script averages the atoms' charges, and gives any maximum of the density on a bond between two like atoms of a non-metal or metalloid to those atoms.", "The remaining notes are on the crystal's structure and ground state.", "The gap of a halide in r²SCAN is typically 25 to 35% too narrow, by our tests."], "structure": {"origin_choice": 2, "cell": {"a": 10.841, "c": 18.035}, "sites": [["Be", "32g", 0.0844, 0.125, 0.311], ["Cl", "16d", 0, 0.25, 0.0061], ["Cl", "16e", 0.1809, 0, 0.25], ["Cl", "32g", 0.0394, 0.0356, 0.8755]], "relaxed_in": "r²SCAN", "starting_structure": "a measured one from the Crystallography Open Database"}, "values": {"mean_charges_e": {"Be": 1.72, "Cl": -0.86}, "mean_basin_volumes_Å3": {"Be": 1.8, "Cl": 32.0}}, "ground_state": {"method": "r²SCAN", "program": "our DFT code", "energy_above_hull_meV_per_atom": 0, "magnetic_order": "none"}, "run_times": {"this_property": ["Our DFT code, r²SCAN single point with Bader charges (48 atoms, 36 k-points): 22 s on 16 vCPUs (AMD EPYC)."]}}